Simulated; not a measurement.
{"formula": "Pd2Cu5Ag", "space_group": "I4/mmm", "property": "Bader charges", "method": {"name": "r²SCAN, with Bader's analysis of the density", "program": "our DFT code", "known_error": "In our tests on over 100 crystals, our DFT code's and VASP's mean charges of an element differed by 0.01 e in the median, and by about 0.3 e at most, in perchlorates, where our DFT code's match a calculation with all the electrons."}, "notes": ["A Bader charge is not an oxidation state: in a salt it's usually smaller, and in an alloy it also counts how the atoms share the space.", "Our own script averages the atoms' charges, and gives any maximum of the density on a bond between two like atoms of a non-metal or metalloid to those atoms.", "Electrons between the atoms, as in an electride, count as an atom's unless the density has a maximum there."], "values": {"mean_charges_e": {"Pd": -0.36, "Cu": 0.15, "Ag": -0.04}, "mean_basin_volumes_Å3": {"Pd": 16.0, "Cu": 11.7, "Ag": 14.7}}, "structure": {"cell": {"a": 5.408, "c": 7.182}, "sites": [["Pd", "4c", 0, 0.5, 0], ["Cu", "2a", 0, 0, 0], ["Cu", "8f", 0.25, 0.25, 0.25], ["Ag", "2b", 0, 0, 0.5]], "relaxed_in": "r²SCAN", "starting_structure": "a calculated one from the Alexandria database"}, "ground_state": {"method": "r²SCAN", "program": "our DFT code", "energy_above_hull_meV_per_atom": 52, "magnetic_order": "none"}, "run_times": {"this_property": ["Our DFT code, r²SCAN single point with Bader charges (8 atoms, 10×10×10 k-mesh): 42 s on 4 vCPUs (AMD EPYC)."]}}